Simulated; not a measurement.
{"step": "CHCHCHC* → CHCHCC* + H*", "face": "Al₃Ti(110)", "about": "Part of a network of reactions for the thermal atomic layer deposition of Al3Ti on itself. The slab was cut from the crystal at rev-vdW-DF2's lattice (a = 3.833, c = 8.610 Å), and is 8.1 Å thick, with its lowest 57% of atoms held and Al outermost. In rev-vdW-DF2 it had the lowest surface energy of 23 endings of 9 low-index faces that aren't polar, each in its smallest cell, at chemical potentials midway between those of the film's equilibria with its two neighbouring solids. In rev-vdW-DF2's tests of this slab with Cl, CO and an adatom, a finer k-mesh than the energies' moved an energy of adsorption by up to 0.03 eV (1.9%), a wider cell (where the site was the same) by 0.007 eV (0.5%), and more held layers by 0.07 eV (4.5%), where the percentages are of those energies' mean size.", "method": "Plane-wave PAW DFT in our DFT code. rev-vdW-DF2 made the structures and vibrations, from starts that learned potentials proposed, and r²SCAN+rVV10, optB88-vdW and RPBE are single points on those structures. optB88-vdW is close kin to rev-vdW-DF2, so their agreement shows little, and RPBE has no dispersion, so it binds large fragments too weakly. A star marks what is adsorbed. Each fragment is alone in its cell on a clean face, where a film that grows is crowded and rough. Energies are electronic, with no zero-point energy unless they say so. The slab is Al66Ti18, with its lowest 48 atoms held, in a cell of 1.40 nm² by 25 Å, with a dipole correction. Its k-mesh is 2×2 shifted for structures and 3×3 shifted for energies, which are extrapolated from a Gaussian smearing of 0.2 eV. Each energy had a search for lower electronic states. rev-vdW-DF2's also tested for a magnet, and the other methods have spin only where it found one. Wavenumbers are with the slab held still, so by the reduced mass the stretch of a bond to one of its atoms is too low, by up to about half where that atom is much the lighter. Reactants and products are each at their lowest found, and apart, from runs that aren't among those timed here. Atoms count as bonded within 1.22 times the sum of their covalent radii plus 0.1 Å, and hollows of different stacking aren't told apart.", "search": "The learned potential PET-MAD began 18 scans and 40 guesses with the bonds half made, and refined the lowest, which it also tried at 24 other places. Another learned potential climbed from 32 copies of the lowest tops. DFT tried 1 of the lowest paths, and a lower one may exist. Moves between sites and conformers are taken to be faster than the step. One calculator jumped between all these structures, which is the likely cause of any warning on its trajectory's energy.", "known_errors": ["Against 15 barriers of small molecules on Ru, Rh, Ir and NiAl, derived from measurements (three are those of functionals that match molecular beams, one of them RPBE), the mean absolute error was 0.41 eV (46% of the mean size) in rev-vdW-DF2, 0.50 (55%) in r²SCAN+rVV10, 0.35 (39%) in optB88-vdW and 0.16 (18%) in RPBE. On average rev-vdW-DF2 put the 7 from the gas 0.56 eV (77%) too low, the 5 splittings on the surface 0.29 eV (31%) too low and the 3 recombinations 0.28 eV (22%) too high. In rev-vdW-DF2, 29 differences between them of over 0.2 eV (0.87 on average) were 58% off, and 86% had the right sign. So rev-vdW-DF2 missed our pass mark (0.2 eV and 25%, with differences under 50% off and 85% right in sign). RPBE met it. Trends between faces are barely tested. No measured case had a halogen, a precursor or a large ligand, or was on Mo or a silicide.", "A random 162 steps were searched again on PET-MAD alone, about three times as hard and from another seed. In rev-vdW-DF2 its top was over 0.1 eV lower (about 14% of a typical barrier) in 24, and that much higher in 11. Only 10 of the lower ones were converged saddles that lead to the products, and those were at most 0.5 eV lower.", "As a test of the program alone, VASP made r²SCAN+rVV10 single points on the same structures for 1099 steps of smaller fragments without spin. Its barriers differed from our DFT code's by a mean 0.004 eV (0.6% of their mean size), and by at most 0.03."], "outcome": "The top is a saddle that was converged on DFT's forces, with a negative curvature along its mode. DFT relaxations from its two sides gave the structures before and after it. Those could stop at 0.05 eV/Å, so either may be a shelf and no true minimum.", "top_above_the_reactants_eV": {"rev-vdW-DF2": 0.96, "r²SCAN+rVV10": 1.03, "optB88-vdW": 1.02, "RPBE": 1.16, "range": "0.20 eV, 19% of their mean size (0.07 eV without RPBE)"}, "reaction_energy_eV": {"rev-vdW-DF2": 0.63, "r²SCAN+rVV10": 0.65, "optB88-vdW": 0.68, "RPBE": 0.82, "range": "0.19 eV, 27% of their mean size (0.05 eV without RPBE)", "signs": "agree"}, "rates": {"about": "By transition-state theory, at kT/h over the highest in free energy of the top and the two sides, with no tunnelling, diffusion or count of equivalent paths. Where two fragments meet, a constant is per site, and is to be multiplied by both coverages. The adsorbate's atoms vibrate harmonically on a rigid slab, with imaginary modes and those under 50 cm⁻¹ raised to that, which understates the entropy of what is loosely bound.", "°C": [200, 300, 400], "forward": {"rev-vdW-DF2_zero_point_change_to_the_top_eV": -0.17, "rev-vdW-DF2_prefactor_over_the_top_at_300_°C_per_s": "1.0e+13", "log10_rate_constant_per_s": {"rev-vdW-DF2": [4.5, 6.1, 7.2], "r²SCAN+rVV10": [3.8, 5.4, 6.6], "optB88-vdW": [3.9, 5.5, 6.7], "RPBE": [2.4, 4.3, 5.7], "range": [2.1, 1.8, 1.5], "range_without_RPBE": [0.7, 0.7, 0.6]}}, "backward": {"rev-vdW-DF2_zero_point_change_to_the_top_eV": -0.02, "rev-vdW-DF2_prefactor_over_the_top_at_300_°C_per_s": "7.7e+12", "log10_rate_constant_per_s": {"rev-vdW-DF2": [9.5, 10.1, 10.6], "r²SCAN+rVV10": [9.0, 9.7, 10.2], "optB88-vdW": [9.4, 10.1, 10.5], "RPBE": [9.4, 10.1, 10.5], "range": [0.5, 0.4, 0.4], "range_without_RPBE": [0.5, 0.4, 0.4]}}}, "in_rev-vdW-DF2": {"apart": {"CHCHCHC*": "C to 2 Al and 1 Ti; C to 2 Al", "CHCHCC*": "C to 2 Al and 1 Ti; C to 1 Al and 1 Ti; C to 1 Al; C to 2 Al", "H*": "H to 2 Al and 1 Ti"}, "along_the_path": {"before": {"eV_against_the_top_on_the_structures_mesh": -0.49, "parting_C2–H3_Å": 1.1, "bonded": "C to 2 Al and 1 Ti; C to 1 Ti; C to 1 Al; C to 2 Al"}, "top": {"eV_against_the_top_on_the_structures_mesh": 0.0, "parting_C2–H3_Å": 1.52, "bonded": "C to 2 Al and 1 Ti; C to 1 Ti; H to 1 Al and 1 Ti; C to 1 Al; C to 2 Al"}, "after": {"eV_against_the_top_on_the_structures_mesh": -0.29, "parting_C2–H3_Å": 2.27, "bonded": "C to 2 Al and 1 Ti; C to 1 Al and 1 Ti; H to 2 Al and 1 Ti; C to 1 Al; C to 2 Al"}}, "at_the_top": {"bonds_to_the_slab_Å": {"C1–Al(s)": [1.94, 1.97], "C1–Ti(s)": [2.36], "C2–Ti(s)": [2.25], "H3–Ti(s)": [1.87], "H3–Al(s)": [2.02], "C4–Al(s)": [2.48], "C6–Al(s)": [1.99, 2.11]}, "own_bonds_Å": {"C1–C2": 1.35, "C2–C4": 1.4, "C4–H5": 1.1, "C4–C6": 1.43, "C6–H7": 1.09}, "bader_charge_e": -3.37, "bader_charges_e": {"C1": -1.47, "C2": -0.35, "H3": -0.44, "C4": -0.07, "H5": 0.05, "C6": -1.12, "H7": 0.03}, "work_function_eV": {"clean": 4.3, "with_it": 4.14}, "d_band_centre_of_the_bonded_atoms_when_clean_eV": 1.23, "largest_move_of_a_slab_atom_Å": 0.53, "wavenumbers_cm-1": "815i 158 236 259 318 347 405 456 520 672 735 772 825 968 1086 1178 1291 1400 1517 3015 3047", "structure_Å": "C1 0.00 0.00 0.80; C2 -0.04 -1.33 1.04; H3 -1.14 -1.93 0.17; C4 0.20 -2.33 1.99; H5 0.63 -2.05 2.96; C6 -0.10 -3.69 1.65; H7 0.11 -4.46 2.40; Ti(s) -0.08 -1.25 -1.20; Al(s) 1.47 1.05 0.08; Al(s) -1.52 1.03 0.09; Al(s) -1.50 -3.92 0.25; Al(s) 1.30 -3.48 0.09"}}, "run_times": ["a search for a fragment's poses with the learned potential PET-MAD (91 atoms): 736 s on 16 vCPUs (Intel Xeon).", "a search for a step's saddles with the learned potential PET-MAD (91 atoms): 956 s on 16 vCPUs (Intel Xeon).", "rev-vdW-DF2 search for a saddle and its ends in our DFT code, with the learned potential PET-MAD choosing the steps (91 atoms): 879 s on 16 vCPUs (Intel Xeon).", "rev-vdW-DF2 relaxation of a slab in our DFT code (84 atoms): 22 s on 16 vCPUs (AMD EPYC).", "rev-vdW-DF2 single point on a slab in our DFT code, with a search for lower electronic states, 3 runs (84 to 91 atoms): 16 to 228 s each on 16 vCPUs (AMD EPYC).", "r²SCAN+rVV10 single point on a slab in our DFT code, with a search for lower electronic states, 2 runs (84 to 91 atoms): 87 to 169 s each on 16 vCPUs (AMD EPYC, Intel Xeon).", "optB88-vdW single point on a slab in our DFT code, with a search for lower electronic states, 2 runs (84 to 91 atoms): 23 to 67 s each on 16 vCPUs (AMD EPYC).", "RPBE single point on a slab in our DFT code, with a search for lower electronic states, 2 runs (84 to 91 atoms): 21 to 77 s each on 16 vCPUs (AMD EPYC, Intel Xeon).", "searches for saddles and their ends with a learned potential, and not DFT (91 atoms): 21 s on one shared H100.", "rev-vdW-DF2 force constants of an adsorbate by finite differences in our DFT code, 2 runs (91 atoms): 259 to 414 s each on 16 vCPUs (AMD EPYC, Intel Xeon)."]}